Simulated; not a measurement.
{"formula": "InGaN2", "space_group": "I-42d", "property": "point defect", "of": {"defect": "N on In's site"}, "method": {"name": "DD-RSH-CAM supercell at one k-point, with the atoms held where r²SCAN left them after a search in PBEsol, and corrected for its size", "program": "VASP 6.6.1, with our DFT code for the band gap and the permittivities, and pydefect 0.10.1 for the correction", "known_error": "This sort of defect wasn't checked systematically, but donors' levels deeper than 0.1 eV were 0.4 eV from measured ones on average, and anion vacancies' 0.2 eV."}, "notes": ["Charges from +2 to −2 were calculated, in a supercell of 64 atoms whose images lie 9.5 Å apart. There, at one mean-value k-point, away from Γ, VASP relaxed 19 defect structures with PBEsol, and then, with r²SCAN, the best at each charge that the defect held. A relaxation stops, often at its first step in the second functional, once it is predicted to gain under 4 meV more in the first or 8 meV in the second, and that gain is counted. One that runs out of steps may have up to 50 meV left. The size correction (after Kumagai and Oba) uses a static permittivity of 12.0 to 12.3 by axis.", "VASP then ran DD-RSH-CAM on four of the defect's structures and on the perfect cell, with the atoms held. Those are the states that were stable in r²SCAN or might become so, and the hybrid hasn't tested any other charge. The valence-band top is the perfect cell's highest level, moved by r²SCAN's step from its k-point to the true top, and the gap of 1.6 eV is DD-RSH-CAM's by our DFT code. DD-RSH-CAM's share of exact exchange falls from 100% at short range to 14% at long range, which is the inverse of the crystal's electronic permittivity, and is half way between at 0.4 Å.", "Only the nearest neighbours are listed, so longer bonds may be left out."], "caution": "Some of these results are doubtful; see the notes after them.", "values": {"host_band_gap_eV": 1.6, "stable_charges": null, "transition_levels": [{"charges": "+2/+1", "above_valence_band_eV": 0.59, "below_conduction_band_eV": 1.01}, {"charges": "+1/0", "above_valence_band_eV": null, "below_conduction_band_eV": null}]}, "structure": {"cell": {"a": 4.771, "c": 9.364}, "sites": [["In", "4a", 0, 0, 0], ["Ga", "4b", 0, 0, 0.5], ["N", "8d", 0.2863, 0.25, 0.125]], "relaxed_in": "r²SCAN", "starting_structure": "a calculated one from the Alexandria database"}, "ground_state": {"method": "r²SCAN", "program": "our DFT code", "energy_above_hull_meV_per_atom": 33, "magnetic_order": "none"}, "notes_on_the_results": {"notes": ["The study in r²SCAN has these doubts. A separate search, for the crystal's doping limits, found this defect lower, with a formation energy at the valence-band top of 4.47 eV at a charge of +3. So which charges are stable isn't settled, nor is any level or energy that this undercuts. The hybrid ran only on its structures, so a level beside a charge of +3 isn't settled here either.", "As the Fermi level rises through the gap, the defect's charge seems to go from +2 to +1, then 0. (+2/+1) lies 0.59 eV above the valence-band top and 1.01 eV below the conduction-band bottom. (+1/0) isn't settled: at a charge of 0, a further electron may well be held like the one before it, but this method can't show by how much. It isn't known whether the defect can turn negative.", "Counting from the valence-band top, the study from r²SCAN's energies, in HSE06's gap of 1.5 eV, has (+2/+1) at 0.53 eV; (+1/0) not settled. That puts (+2/+1) 0.96 eV below HSE06's conduction-band bottom.", "At a charge of +2, it has 3 N at 1.37 to 1.40 Å, where In had 4 N at 2.16 Å (of which 1 N is now 2.87 Å away), and lies 0.6 Å off the site, and 3 N atoms have moved 0.6 to 0.7 Å towards the defect's site. At a charge of +1, with one unpaired electron and 76% of the atoms' spin on one N, it has 2 N at 1.32 to 1.37 Å, where In had 4 N at 2.16 Å (of which 2 N are now 2.80 to 2.99 Å away), and lies 0.9 Å off the site.", "At a charge of +1, DD-RSH-CAM leaves a force of 1.5 eV/Å, net of any in the perfect cell, on an atom, so that state might gain up to some tenths of an eV by relaxing.", "These further numbers aren't settled. By DD-RSH-CAM's own states, at +2, +1, 0 and −1, (+1/0) lies 0.57 eV inside the conduction band.", "The remaining notes are on the crystal's structure and ground state.", "At its size, the gap in r²SCAN is typically 20 to 40% too narrow, by our tests, and can be under half the real one."]}, "run_times": {"this_property": ["Our DFT code, r²SCAN DFPT permittivity and Born charges with their ground state (8 atoms, 400 k-points, further k-points of its own for the field's response): 96 s on 4 vCPUs (AMD EPYC 7R13).", "Our DFT code, RPA@r²SCAN dielectric matrix at one q-point with its ground state (8 atoms, 9 k-points, 956 empty bands, 150 eV screening cutoff): 20 s on 16 vCPUs (AMD EPYC).", "Our DFT code, DD-RSH-CAM single point (8 atoms, 147 k-points): 14 min on 16 vCPUs (AMD EPYC).", "Our DFT code, r²SCAN single point (8 atoms, 5×5×5 k-mesh): 7 s on 4 vCPUs (AMD EPYC).", "Our DFT code, HSE06 single point (8 atoms, 147 k-points): 8.5 min on 16 vCPUs (AMD EPYC).", "Our DFT code, r²SCAN single point with band energies (8 atoms, 6×6×6 k-mesh, bands at 4 k-points): 8 s on 4 vCPUs (AMD EPYC).", "Our DFT code, r²SCAN DFPT Γ-point phonons, permittivity and Born charges with their ground state (8 atoms, 400 k-points, further k-points of its own for the field's response): 30 s on 16 vCPUs (AMD EPYC).", "pydefect, finite-size charge corrections, 22 runs: 2 to 3 s each on 4 vCPUs (AMD EPYC), summing to 57 s.", "Its runs, timed or not, include those on the perfect crystal, and the semilocal search for the defect's structures."]}}